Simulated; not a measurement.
{"formula": "TiPd5Ge", "space_group": "P4/mmm", "property": "plasma frequency and Fermi velocity", "method": {"name": "r²SCAN", "program": "The DFT code and BoltzTraP2 26.3.1", "known_error": "In our tests on 28 metals, its plasma frequencies missed the measured ones by 13% in the median and were mostly too high, most of all in the magnets Fe and FeSn, at 1.7 and 2.6 times the measured."}, "notes": ["BoltzTraP2 interpolated the bands from 192 irreducible k-points. The sums over the Fermi surface are at 300 K, without spin–orbit coupling. The plasma frequency is Drude's, unscreened. All electrons are taken to have one mean free path λ, which isn't calculated. Correlations that make electrons heavier are left out."], "values": {"plasma_frequency_eV": 2.64, "rms_fermi_velocity_1e5_m_per_s": 3.7, "resistivity_times_mean_free_path_1e-16_ohm_m2": 31.7, "lowest_plasma_frequency_eV": 2.54, "highest_plasma_frequency_eV": 2.69, "resistivity_times_mean_free_path_along_best_axis_1e-16_ohm_m2": 30.9, "resistivity_times_mean_free_path_along_worst_axis_1e-16_ohm_m2": 33.5}, "structure": {"cell": {"a": 3.955, "c": 6.892}, "sites": [["Ti", "1a", 0, 0, 0], ["Pd", "1c", 0.5, 0.5, 0], ["Pd", "4i", 0, 0.5, 0.2764], ["Ge", "1d", 0.5, 0.5, 0.5]], "relaxed_in": "r²SCAN", "starting_structure": "a calculated one, made by putting other elements into a structure from the Materials Project or the Crystallography Open Database and relaxing it with the learned potential PET-OMat"}, "ground_state": {"method": "r²SCAN", "program": "dft", "energy_above_hull_meV_per_atom": 0, "magnetic_order": "none"}, "notes_on_the_results": {"notes": ["The plasma frequency is 2.69 eV in the ab plane and 2.54 along c, with a root mean square of 2.64. On their own k-mesh, these sums have 0.30 states per eV and atom at the Fermi level.", "The resistivity times λ is 30.9 × 10⁻¹⁶ Ω m² in the ab plane and 33.5 along c, with a harmonic mean of 31.7."]}, "run_times": {"this_property": ["r²SCAN single point with band energies, 2 runs (7 atoms, 392 k-points): 8 s (bands at 75 k-points) and 17 s (bands at 192 k-points) on 4 vCPUs (AMD EPYC).", "r²SCAN single point with band energies (7 atoms, 392 k-points, bands at 320 k-points): 9 s on 16 vCPUs (AMD EPYC).", "BoltzTraP2, band interpolation and Boltzmann transport, 2 runs (7 atoms, 4 bands): 7 s (75 irreducible k-points) and 7 s (192 irreducible k-points) on 4 vCPUs (AMD EPYC).", "Together these used 5.0 vCPU-minutes."]}}